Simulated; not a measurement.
{"formula": "MgAu2Al2", "space_group": "Pmmn", "property": "optical response and colour of a metal", "method": {"name": "r²SCAN", "program": "dft", "known_error": "In our tests on 21 metals, its reflectance near 633 nm missed the measured one by 4 percentage points in the median, but by 19 to 28 in copper, TiN and AuAl₂, and in an earlier test by 38 in VN."}, "notes": ["The spectrum is that of independent particles, without local fields or spin–orbit coupling. The free electrons' damping isn't calculated, but taken as 0.1 eV. The transitions between bands are smeared by 0.1 eV, and their lifetimes, which would smooth peaks and dips, are left out.", "A reflectance is a flat surface's at normal incidence, and the colour is that of its mirror reflection in daylight. They and ε are means over polarisations. The film is free-standing and has that mean ε, and the sunlight is AM1.5G. The sphere is far smaller than the wavelength, and a value for a range is a mean over photon energy. The dip is the lowest clear local minimum from 390 to 750 nm, and its place is only rough.", "r²SCAN puts the filled d bands of Au too high, so any transitions from them begin too low, in a true metal by some tenths of an eV.", "The lowest plasmon is taken as the first energy at which ε₁ rises through zero with an ε₂ under 2, or under 5 if that zero is sharp. The strongest peak of energy loss can lie far higher. Over 8 eV ε₁ often grazes zero, so the plasmon can be many eV wide, and another zero could have counted. Its energy hasn't been tested against measurement."], "values": {"unscreened_plasma_energy_of_free_electrons_eV": 6.62, "least_unscreened_plasma_energy_over_polarisations_eV": 4.94, "polarisation_of_plasmon_and_onset": "along a", "lowest_plasmon_eV": 14.38, "interband_onset_eV": null, "reflectance_percent": {"450 nm": 55, "550 nm": 60, "633 nm": 61, "650 nm": 61}, "permittivity_at_633_nm": {"ε1": -6.2, "ε2": 19}, "dip_in_reflectance": {"wavelength_nm": 420, "reflectance_percent": 54}, "interband_ε2": {"0.5 eV": 31, "0.75 eV": 31, "1 eV": 23, "1.25 eV": 19, "1.5 eV": 18, "2 eV": 18, "3 eV": 14, "5 eV": 4.1}, "plasmonic_quality_−ε1/ε2_at_633_nm": 0.33, "colour_CIELAB": {"L*": 82, "a*": -1, "b*": 5, "C*": 5}, "sunlight_absorbed_by_an_opaque_piece_percent": 33, "daylight_through_a_10_nm_film_percent": 25, "width_of_hyperbolic_range_eV": 0.0, "absorption_of_a_small_sphere_in_water_um2_per_um3": {"400 to 700 nm": 17, "700 to 1350 nm": 5.0}, "mean_interband_ε2_from_800_to_2500_nm": 24}, "structure": {"origin_choice": 2, "cell": {"a": 4.402, "b": 4.446, "c": 9.202}, "sites": [["Mg", "2a", 0.25, 0.25, 0.1841], ["Au", "2b", 0.25, 0.75, 0.3482], ["Au", "2b", 0.25, 0.75, 0.9881], ["Al", "2a", 0.25, 0.25, 0.5073], ["Al", "2a", 0.25, 0.25, 0.8221]], "relaxed_in": "r²SCAN", "starting_structure": "a calculated one from the Alexandria database"}, "ground_state": {"method": "r²SCAN", "program": "dft", "energy_above_hull_meV_per_atom": 40, "magnetic_order": "none"}, "notes_on_the_results": {"notes": ["The free electrons' plasma energy is 6.62 eV (7.5 along a, 7.1 along b and 4.9 along c). The plasmon is given for light polarised along a, where the crystal conducts best. That polarisation's ε₁ first rises through zero at 8.90 eV, but with an ε₂ of 2.2 that is too damped to count as a plasmon. With such a loss a zero counts only if its width is under a fifth of its energy, and this one's width is more than that energy. The lowest zero that is sharp, or has little loss, is the plasmon at 14.38 eV.", "For light polarised along a, the ε₂ of the transitions between bands is already over 1 at 0.3 eV, the lowest energy that is looked at, so no onset is given. A clear window, in which it stays under 1 just above the plasmon, is looked for only where the plasmon lies under 5 eV.", "At 633 nm, by axis, ε is −11 + 21i along a, −8.6 + 14i along b and 0.47 + 23i along c. Depending on the polarisation, it reflects 66% along a, 63% along b and 55% along c, a contrast of 10 points by the unrounded values.", "The absorption of a small sphere of it in water has no strong, clear peak between 0.5 and 5 eV, but rises to 132 μm² per μm³ by 5 eV. The sphere's plasmon needs ε₁ near −3.5 and a small ε₂.", "From 1.87 eV to 2.13 eV, ε₁ is negative for one polarisation and positive for another. But to count as hyperbolic it has to be larger in size than ε₂ in both, and no such range is 0.05 eV wide. Within that stretch it comes nearest at 2.00 eV, where ε is −11 + 20i along a, −7.7 + 13i along b and 0.51 + 23i along c."]}, "run_times": {"this_property": ["r²SCAN single point with independent-particle optics (10 atoms, 360 k-points, 180-point k-mesh for the optics, 110 bands, k·p interpolation between the k-points): 71 s on 4 vCPUs (AMD EPYC)."]}}